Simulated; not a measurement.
{"formula": "Sc3Ta2NbC6", "space_group": "C2/m", "property": "relaxed structure and formation energy", "method": {"name": "r²SCAN", "program": "dft", "known_error": "On alloys and other crystals with few anions or none in our tests, it missed measured formation enthalpies by 0.05 eV per atom and volumes by 1.5% on average. Its competing phases and elements may have used one too. Put on one zero, their energies agreed within 0.13 meV per atom in nine of ten, but about one magnetic run in fifty ended in another state."}, "notes": ["A learned potential took the relaxation's first steps, and DFT finished it. No distortion of lower symmetry was looked for, except any that an order of spins or orbitals brings, so the crystal may be unstable against one.", "The values with spin–orbit coupling rest on a further run, with no atom moved. All the others leave it out.", "The hull is built from a list of measured and predicted phases of these elements, in the same method. Most of those were relaxed by a learned potential and then loosely by DFT, which in a few left the potential's cell as it was.", "In our tests the cohesive energies of 22 transition metals missed by 0.4 eV per atom on average, and a compound carries its elements' errors in proportion.", "The states at the Fermi level are averaged over about 0.1 eV.", "A label such as Sc1 counts that element's sites, in the structure's order.", "Our list of phases has no other structure of this formula, so none was compared."], "values": {"formation_energy_eV_per_atom": -0.801, "energy_above_hull_meV_per_atom": 1, "cohesive_energy_eV_per_atom": 7.48, "band_gap_eV": 0.0, "states_at_fermi_level_per_eV_per_atom": 0.13, "unenhanced_sommerfeld_coefficient_mJ_per_K2_per_mol_of_atoms": 0.3, "density_g_per_cm3": 7.81, "volume_Å3_per_atom": 11.72, "magnetic_order": "none", "formation_energy_with_spin_orbit_eV_per_atom": -0.8, "band_gap_with_spin_orbit_eV": 0.0, "states_at_fermi_level_with_spin_orbit_per_eV_per_atom": 0.13, "dimensions_of_bonding": 3, "is_polar": false, "nearest_neighbours_Å": {"Ta–C": 2.22, "Nb–C": 2.23, "Sc–C": 2.32}, "neighbours": {"Sc1": "6 C at 2.32 Å, 6 Sc (4 at 3.19 and 2 at 3.20 Å), 2 Nb at 3.23 Å and 4 Ta at 3.23 Å [ScC₆ octahedron, angles 87 to 93°]", "Sc2": "6 C at 2.32 Å, 6 Sc (3 at 3.19 and 3 at 3.20 Å), 2 Nb at 3.23 Å and 4 Ta at 3.23 Å [ScC₆ octahedron, angles 87 to 93°]", "Ta": "6 C at 2.22 Å, 3 Ta at 3.20 Å, 3 Nb at 3.20 Å and 6 Sc at 3.23 Å [TaC₆ octahedron]", "Nb": "6 C at 2.23 Å, 6 Ta at 3.20 Å and 6 Sc at 3.23 Å [NbC₆ octahedron]", "C1": "2 Ta at 2.22 Å, 1 Nb at 2.23 Å and 3 Sc at 2.32 Å", "C2": "2 Ta at 2.22 Å, 1 Nb at 2.23 Å and 3 Sc at 2.32 Å"}, "lowest_mixture_of_other_formulas": [{"formula": "ScTaC2", "space_group": "R-3m", "share_of_atoms": 0.667, "formation_energy_eV_per_atom": -0.829, "structure_is_from": "OQMD"}, {"formula": "ScNbC2", "space_group": "R-3m", "share_of_atoms": 0.333, "formation_energy_eV_per_atom": -0.748, "structure_is_from": "OQMD"}], "energy_above_that_mixture_meV_per_atom": 1}, "structure": {"cell": {"a": 5.536, "b": 9.59, "c": 5.612, "beta": 109.24}, "sites": [["Sc", "2a", 0, 0, 0], ["Sc", "4g", 0, 0.3337, 0], ["Ta", "4h", 0, 0.1667, 0.5], ["Nb", "2d", 0, 0.5, 0.5], ["C", "4i", 0.2435, 0, 0.7345], ["C", "8j", 0.2455, 0.3327, 0.7344]], "relaxed_in": "r²SCAN", "before_relaxation": {"source": "a calculated one from the Alexandria database", "space_group": "C2/m", "cell": {"a": 5.552, "b": 9.619, "c": 5.627, "beta": 109.21}, "sites": [["Sc", "2a", 0, 0, 0], ["Sc", "4g", 0, 0.3338, 0], ["Ta", "4h", 0, 0.1667, 0.5], ["Nb", "2d", 0, 0.5, 0.5], ["C", "4i", 0.2434, 0, 0.7356], ["C", "8j", 0.2461, 0.3324, 0.7356]]}}, "notes_on_the_results": {"notes": ["Through its 6 C, each Sc shares edges with 6 Sc, 4 Ta and 2 Nb, and corners with 4 Ta and 2 Nb. Through its 6 C, Ta shares edges with 6 Sc, 3 Ta and 3 Nb, and corners with 6 Sc. Through its 6 C, Nb shares edges with 6 Sc and 6 Ta, and corners with 6 Sc.", "The formation energy is relative to hcp Sc (ferromagnetic in r²SCAN, unlike the real metal; the moments lower that metal by about 40 meV per Sc atom), bcc Ta, bcc Nb and graphite.", "No lower state came from starting with parallel spins."]}, "run_times": {"relaxation_and_ground_state": ["The learned potential PET-MAD, first guess at the structure, which DFT may not use (12 atoms): 11 s on 4 vCPUs (Intel Xeon).", "r²SCAN single point, 2 runs (12 atoms): 16 s (294 k-points, light settings) and 18 s (4×4×4 k-mesh, spin-polarised) on 4 vCPUs (AMD EPYC).", "r²SCAN single point, 3 runs (12 atoms): from 10 s to 12 s (both of those: 294 k-points, spin-polarised, light settings) on 16 vCPUs (AMD EPYC), summing to 33 s.", "r²SCAN relaxation, 2 runs (12 atoms): 11 s (256 k-points, 5 steps) and 17 s (648 k-points, 4 steps) on 16 vCPUs (AMD EPYC).", "r²SCAN single point with band energies (12 atoms, 288 k-points, bands at 452 k-points): 15 s on 16 vCPUs (AMD EPYC).", "r²SCAN single point with density of states (12 atoms, 135 k-points, 1,080-point k-mesh for the density of states): 11 s on 16 vCPUs (AMD EPYC).", "r²SCAN+SOC single point with density of states (12 atoms, 135 k-points, 1,080-point k-mesh for the density of states): 37 s on 16 vCPUs (AMD EPYC).", "Together these used 36 vCPU-minutes."]}}